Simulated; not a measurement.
{"series": "On LaF₃(0001), one La atom takes one CH₃COO after another", "what_changes": "their number", "about": "These values are gathered from the members' own records, and the series may have further members that aren't given here. A pair of members is compared in the methods that have both. The methods disagree on it if two put it in opposite orders, each by more than any stated margin, and it's otherwise too close to tell if one is within that margin. Signs are counted likewise. A percentage is null where the mean size is within the margin. Agreement between methods doesn't show that they're right.", "quantities": [{"quantity": "the energy to take up the last ligand from its acid, in eV", "methods_and_checks": ["A model of a step in thermal atomic layer etching. Materials and reagents are varied systematically, so this pair needn't be a known or workable etch. Each value is the energy of its equation's right side less the left, so a large positive one is a very unfavourable step. What isn't in square brackets is a gas. Each gas is the one written molecule, though some would condense or form dimers, as those of Al and Ga do strongly. Plane-wave PAW DFT, with no zero-point terms. Learned potentials proposed the structures, r²SCAN+rVV10 converged them, and any other method is a single point on those. RPBE has no dispersion term, so can put a state that dispersion binds, as it does a large adsorbed molecule, far too high. This sort missed our check against the temperatures at which chlorosilanes and TiCl₄ begin to etch fluoride powders, which tests only an order. Over 17 cases, the energy of an atom's whole removal from one flat face in r²SCAN+rVV10 put 28 of 38 like pairs (74%) in the measured order, where the mark was 75% and chance gives 50%. Those cases rest on seven slabs, and no other ligand or sort of surface was tested. With two or more ligands on the atom, one search alone can miss a far lower form. "], "members": [{"member": "1", "note": "[surface] + CH₃COOH → [La with 1 CH₃COO] + HF.", "r²SCAN+rVV10": -0.04, "HSE06-D3(BJ)": -0.13, "rev-vdW-DF2": 0.0, "RPBE": 0.42, "ωB97M-V": -0.12}, {"member": "2", "note": "[La with 1 CH₃COO] + CH₃COOH → [La with 2 CH₃COO] + HF.", "r²SCAN+rVV10": -0.21, "HSE06-D3(BJ)": -0.24, "rev-vdW-DF2": -0.13, "RPBE": 0.52, "ωB97M-V": -0.29}, {"member": "3", "note": "[La with 2 CH₃COO] + CH₃COOH → [La with 3 CH₃COO] + HF.", "r²SCAN+rVV10": -0.08, "HSE06-D3(BJ)": -0.25, "rev-vdW-DF2": -0.11, "RPBE": 0.21, "ωB97M-V": -0.19}], "agreement": {"margin": 0.03, "all methods but RPBE": {"on_each_member's_sign": {"agree": 2, "disagree": 0, "too_close_to_tell": 1}, "on_each_pair's_order": {"agree": 2, "disagree": 0, "too_close_to_tell": 1}}, "all methods": {"on_each_member's_sign": {"agree": 0, "disagree": 3}, "on_each_pair's_order": {"agree": 1, "disagree": 2}}, "HSE06-D3(BJ) against r²SCAN+rVV10": {"on_each_member's_sign": {"agree": 3, "disagree": 0}, "on_each_pair's_order": {"agree": 2, "disagree": 0, "too_close_to_tell": 1}, "mean_difference": -0.0967, "mean_absolute_difference_as_percent_of_the_mean_size": 87.9, "mean_absolute_difference_in_changes_between_members_as_percent_of_their_mean_size": 82.4}, "rev-vdW-DF2 against r²SCAN+rVV10": {"on_each_member's_sign": {"agree": 2, "disagree": 0, "too_close_to_tell": 1}, "on_each_pair's_order": {"agree": 2, "disagree": 0, "too_close_to_tell": 1}, "mean_difference": 0.03, "mean_absolute_difference_as_percent_of_the_mean_size": 45.5, "mean_absolute_difference_in_changes_between_members_as_percent_of_their_mean_size": 64.7}, "ωB97M-V against r²SCAN+rVV10": {"on_each_member's_sign": {"agree": 3, "disagree": 0}, "on_each_pair's_order": {"agree": 3, "disagree": 0}, "mean_difference": -0.09, "mean_absolute_difference_as_percent_of_the_mean_size": 81.8, "mean_absolute_difference_in_changes_between_members_as_percent_of_their_mean_size": 17.6}, "RPBE against r²SCAN+rVV10": {"on_each_member's_sign": {"agree": 0, "disagree": 3}, "on_each_pair's_order": {"agree": 1, "disagree": 2}, "mean_difference": 0.493, "mean_absolute_difference_as_percent_of_the_mean_size": 448.5, "mean_absolute_difference_in_changes_between_members_as_percent_of_their_mean_size": 258.8}}}, {"quantity": "the energy for the atom to leave with its ligands, in eV", "methods_and_checks": ["A model of a step in thermal atomic layer etching. Materials and reagents are varied systematically, so this pair needn't be a known or workable etch. Each value is the energy of its equation's right side less the left, so a large positive one is a very unfavourable step. What isn't in square brackets is a gas. Each gas is the one written molecule, though some would condense or form dimers, as those of Al and Ga do strongly. Plane-wave PAW DFT, with no zero-point terms. Learned potentials proposed the structures, r²SCAN+rVV10 converged them, and any other method is a single point on those. RPBE has no dispersion term, so can put a state that dispersion binds, as it does a large adsorbed molecule, far too high. This sort missed our check against the temperatures at which chlorosilanes and TiCl₄ begin to etch fluoride powders, which tests only an order. Over 17 cases, the energy of an atom's whole removal from one flat face in r²SCAN+rVV10 put 28 of 38 like pairs (74%) in the measured order, where the mark was 75% and chance gives 50%. Those cases rest on seven slabs, and no other ligand or sort of surface was tested. With two or more ligands on the atom, one search alone can miss a far lower form. "], "members": [{"member": "1", "note": "[La with 1 CH₃COO] → [vacancy] + LaF₂(CH₃COO).", "r²SCAN+rVV10": 6.14, "HSE06-D3(BJ)": 5.75, "rev-vdW-DF2": 5.16, "RPBE": 2.58, "ωB97M-V": 6.36}, {"member": "2", "note": "[La with 2 CH₃COO] → [vacancy] + LaF(CH₃COO)₂.", "r²SCAN+rVV10": 6.25, "HSE06-D3(BJ)": 5.87, "rev-vdW-DF2": 5.24, "RPBE": 2.13, "ωB97M-V": 6.52}, {"member": "3", "note": "[La with 3 CH₃COO] → [vacancy] + La(CH₃COO)₃.", "r²SCAN+rVV10": 6.36, "HSE06-D3(BJ)": 6.13, "rev-vdW-DF2": 5.43, "RPBE": 2.13, "ωB97M-V": 6.7}], "agreement": {"margin": 0.03, "all methods but RPBE": {"on_each_member's_sign": {"agree": 3, "disagree": 0}, "on_each_pair's_order": {"agree": 3, "disagree": 0}}, "all methods": {"on_each_member's_sign": {"agree": 3, "disagree": 0}, "on_each_pair's_order": {"agree": 0, "disagree": 2, "too_close_to_tell": 1}}, "HSE06-D3(BJ) against r²SCAN+rVV10": {"on_each_member's_sign": {"agree": 3, "disagree": 0}, "on_each_pair's_order": {"agree": 3, "disagree": 0}, "mean_difference": -0.333, "mean_absolute_difference_as_percent_of_the_mean_size": 5.3, "mean_absolute_difference_in_changes_between_members_as_percent_of_their_mean_size": 72.7}, "rev-vdW-DF2 against r²SCAN+rVV10": {"on_each_member's_sign": {"agree": 3, "disagree": 0}, "on_each_pair's_order": {"agree": 3, "disagree": 0}, "mean_difference": -0.973, "mean_absolute_difference_as_percent_of_the_mean_size": 15.6, "mean_absolute_difference_in_changes_between_members_as_percent_of_their_mean_size": 36.4}, "ωB97M-V against r²SCAN+rVV10": {"on_each_member's_sign": {"agree": 3, "disagree": 0}, "on_each_pair's_order": {"agree": 3, "disagree": 0}, "mean_difference": 0.277, "mean_absolute_difference_as_percent_of_the_mean_size": 4.4, "mean_absolute_difference_in_changes_between_members_as_percent_of_their_mean_size": 54.5}, "RPBE against r²SCAN+rVV10": {"on_each_member's_sign": {"agree": 3, "disagree": 0}, "on_each_pair's_order": {"agree": 0, "disagree": 2, "too_close_to_tell": 1}, "mean_difference": -3.97, "mean_absolute_difference_as_percent_of_the_mean_size": 63.5, "mean_absolute_difference_in_changes_between_members_as_percent_of_their_mean_size": 304.5}}}, {"quantity": "the energy of the whole removal from this site, in eV", "methods_and_checks": ["A model of a step in thermal atomic layer etching. Materials and reagents are varied systematically, so this pair needn't be a known or workable etch. Each value is the energy of its equation's right side less the left, so a large positive one is a very unfavourable step. What isn't in square brackets is a gas. Each gas is the one written molecule, though some would condense or form dimers, as those of Al and Ga do strongly. Plane-wave PAW DFT, with no zero-point terms. Learned potentials proposed the structures, r²SCAN+rVV10 converged them, and any other method is a single point on those. RPBE has no dispersion term, so can put a state that dispersion binds, as it does a large adsorbed molecule, far too high. This sort missed our check against the temperatures at which chlorosilanes and TiCl₄ begin to etch fluoride powders, which tests only an order. Over 17 cases, the energy of an atom's whole removal from one flat face in r²SCAN+rVV10 put 28 of 38 like pairs (74%) in the measured order, where the mark was 75% and chance gives 50%. Those cases rest on seven slabs, and no other ligand or sort of surface was tested. With two or more ligands on the atom, one search alone can miss a far lower form. "], "members": [{"member": "1", "note": "[surface] + CH₃COOH → [vacancy] + LaF₂(CH₃COO) + HF.", "r²SCAN+rVV10": 6.1, "HSE06-D3(BJ)": 5.63, "rev-vdW-DF2": 5.16, "RPBE": 3.0, "ωB97M-V": 6.24}, {"member": "2", "note": "[surface] + 2 CH₃COOH → [vacancy] + LaF(CH₃COO)₂ + 2 HF.", "r²SCAN+rVV10": 6.0, "HSE06-D3(BJ)": 5.5, "rev-vdW-DF2": 5.11, "RPBE": 3.07, "ωB97M-V": 6.11}, {"member": "3", "note": "[surface] + 3 CH₃COOH → [vacancy] + La(CH₃COO)₃ + 3 HF.", "r²SCAN+rVV10": 6.02, "HSE06-D3(BJ)": 5.51, "rev-vdW-DF2": 5.19, "RPBE": 3.28, "ωB97M-V": 6.11}], "agreement": {"margin": 0.03, "all methods but RPBE": {"on_each_member's_sign": {"agree": 3, "disagree": 0}, "on_each_pair's_order": {"agree": 1, "disagree": 0, "too_close_to_tell": 2}}, "all methods": {"on_each_member's_sign": {"agree": 3, "disagree": 0}, "on_each_pair's_order": {"agree": 0, "disagree": 2, "too_close_to_tell": 1}}, "HSE06-D3(BJ) against r²SCAN+rVV10": {"on_each_member's_sign": {"agree": 3, "disagree": 0}, "on_each_pair's_order": {"agree": 2, "disagree": 0, "too_close_to_tell": 1}, "mean_difference": -0.493, "mean_absolute_difference_as_percent_of_the_mean_size": 8.2, "mean_absolute_difference_in_changes_between_members_as_percent_of_their_mean_size": 40.0}, "rev-vdW-DF2 against r²SCAN+rVV10": {"on_each_member's_sign": {"agree": 3, "disagree": 0}, "on_each_pair's_order": {"agree": 1, "disagree": 0, "too_close_to_tell": 2}, "mean_difference": -0.887, "mean_absolute_difference_as_percent_of_the_mean_size": 14.7, "mean_absolute_difference_in_changes_between_members_as_percent_of_their_mean_size": 110.0}, "ωB97M-V against r²SCAN+rVV10": {"on_each_member's_sign": {"agree": 3, "disagree": 0}, "on_each_pair's_order": {"agree": 2, "disagree": 0, "too_close_to_tell": 1}, "mean_difference": 0.113, "mean_absolute_difference_as_percent_of_the_mean_size": 1.9, "mean_absolute_difference_in_changes_between_members_as_percent_of_their_mean_size": 50.0}, "RPBE against r²SCAN+rVV10": {"on_each_member's_sign": {"agree": 3, "disagree": 0}, "on_each_pair's_order": {"agree": 0, "disagree": 2, "too_close_to_tell": 1}, "mean_difference": -2.92, "mean_absolute_difference_as_percent_of_the_mean_size": 48.4, "mean_absolute_difference_in_changes_between_members_as_percent_of_their_mean_size": 360.0}}}, {"quantity": "the energy of the whole removal from the bulk crystal, in eV", "methods_and_checks": ["A model of a step in thermal atomic layer etching. Materials and reagents are varied systematically, so this pair needn't be a known or workable etch. Each value is the energy of its equation's right side less the left, so a large positive one is a very unfavourable step. What isn't in square brackets is a gas. Each gas is the one written molecule, though some would condense or form dimers, as those of Al and Ga do strongly. Plane-wave PAW DFT, with no zero-point terms. Learned potentials proposed the structures, r²SCAN+rVV10 converged them, and any other method is a single point on those. RPBE has no dispersion term, so can put a state that dispersion binds, as it does a large adsorbed molecule, far too high. This sort missed our check against the temperatures at which chlorosilanes and TiCl₄ begin to etch fluoride powders, which tests only an order. Over 17 cases, the energy of an atom's whole removal from one flat face in r²SCAN+rVV10 put 28 of 38 like pairs (74%) in the measured order, where the mark was 75% and chance gives 50%. Those cases rest on seven slabs, and no other ligand or sort of surface was tested. With two or more ligands on the atom, one search alone can miss a far lower form. "], "members": [{"member": "1", "note": "[La's share of the crystal] + CH₃COOH → LaF₂(CH₃COO) + HF.", "r²SCAN+rVV10": 4.36, "HSE06-D3(BJ)": 4.16, "rev-vdW-DF2": 3.77, "RPBE": 2.33, "ωB97M-V": 4.47}, {"member": "2", "note": "[La's share of the crystal] + 2 CH₃COOH → LaF(CH₃COO)₂ + 2 HF.", "r²SCAN+rVV10": 4.26, "HSE06-D3(BJ)": 4.03, "rev-vdW-DF2": 3.72, "RPBE": 2.41, "ωB97M-V": 4.34}, {"member": "3", "note": "[La's share of the crystal] + 3 CH₃COOH → La(CH₃COO)₃ + 3 HF.", "r²SCAN+rVV10": 4.29, "HSE06-D3(BJ)": 4.04, "rev-vdW-DF2": 3.8, "RPBE": 2.61, "ωB97M-V": 4.34}], "agreement": {"margin": 0.03, "all methods but RPBE": {"on_each_member's_sign": {"agree": 3, "disagree": 0}, "on_each_pair's_order": {"agree": 1, "disagree": 0, "too_close_to_tell": 2}}, "all methods": {"on_each_member's_sign": {"agree": 3, "disagree": 0}, "on_each_pair's_order": {"agree": 0, "disagree": 2, "too_close_to_tell": 1}}, "HSE06-D3(BJ) against r²SCAN+rVV10": {"on_each_member's_sign": {"agree": 3, "disagree": 0}, "on_each_pair's_order": {"agree": 2, "disagree": 0, "too_close_to_tell": 1}, "mean_difference": -0.227, "mean_absolute_difference_as_percent_of_the_mean_size": 5.3, "mean_absolute_difference_in_changes_between_members_as_percent_of_their_mean_size": 50.0}, "rev-vdW-DF2 against r²SCAN+rVV10": {"on_each_member's_sign": {"agree": 3, "disagree": 0}, "on_each_pair's_order": {"agree": 1, "disagree": 0, "too_close_to_tell": 2}, "mean_difference": -0.54, "mean_absolute_difference_as_percent_of_the_mean_size": 12.5, "mean_absolute_difference_in_changes_between_members_as_percent_of_their_mean_size": 100.0}, "ωB97M-V against r²SCAN+rVV10": {"on_each_member's_sign": {"agree": 3, "disagree": 0}, "on_each_pair's_order": {"agree": 2, "disagree": 0, "too_close_to_tell": 1}, "mean_difference": 0.08, "mean_absolute_difference_as_percent_of_the_mean_size": 1.9, "mean_absolute_difference_in_changes_between_members_as_percent_of_their_mean_size": 60.0}, "RPBE against r²SCAN+rVV10": {"on_each_member's_sign": {"agree": 3, "disagree": 0}, "on_each_pair's_order": {"agree": 0, "disagree": 2, "too_close_to_tell": 1}, "mean_difference": -1.85, "mean_absolute_difference_as_percent_of_the_mean_size": 43.1, "mean_absolute_difference_in_changes_between_members_as_percent_of_their_mean_size": 350.0}}}]}